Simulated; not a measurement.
{"formula": "BaSrMgTeO6", "space_group": "F-43m", "property": "second-order optical susceptibility", "method": {"name": "r²SCAN perturbation theory to third order, for the electrons at low frequency with the ions held", "program": "The DFT code, with our own scripts for the figures over directions", "known_error": "In our tests on 17 crystals with gaps over 1.5 eV in r²SCAN, a main entry was typically 15% from the one measured with infrared light and at worst 3 times it, in NaNO₂, and small entries were far rougher."}, "notes": ["The response has local fields but no excitons, and keeps r²SCAN's own gap, which is about 3.1 eV on its k-mesh, though a mesh can miss the band edges.", "d is half of χ⁽²⁾, in Voigt's notation with x, y and z along a, b and c. Symmetry, and Kleinman's at low frequency, gives the entries that aren't listed, and all change sign in the inverted crystal.", "A powder's d is Kurtz and Perry's root mean square over orientations, which ignores phase matching. The largest d is a size, without its sign.", "Miller's ratio is the powder's d over the cube of the mean linear susceptibility.", "A direction in square brackets is a lattice vector's.", "The values leave out spin–orbit coupling.", "The remaining notes are on the crystal's structure and ground state.", "The gap in r²SCAN is typically 20 to 30% too narrow, by our tests."], "structure": {"cell": {"a": 8.035}, "sites": [["Ba", "4a", 0, 0, 0], ["Sr", "4b", 0.5, 0.5, 0.5], ["Mg", "4c", 0.25, 0.25, 0.25], ["Te", "4d", 0.75, 0.75, 0.75], ["O", "24g", 0.5102, 0.25, 0.25]], "relaxed_in": "r²SCAN", "starting_structure": "a calculated one from the Materials Project"}, "values": {"powder_d_pm_per_V": 0.34, "largest_d_with_pump_and_harmonic_polarised_alike_pm_per_V": 0.46, "light_polarised_for_that_d": "along [111]", "d_pm_per_V": {"d14": -0.4}, "refractive_index": 1.898, "miller_ratio_pm_per_V": 0.019}, "ground_state": {"method": "r²SCAN", "program": "dft", "energy_above_hull_meV_per_atom": 11, "magnetic_order": "none"}, "run_times": {"this_property": ["r²SCAN DFPT Raman tensors and χ⁽²⁾ with their ground state (10 atoms, 3×3×3 k-mesh, 4×4×4 k-mesh for the density and further k-points of its own for the field's response): 27 s on 16 vCPUs (AMD EPYC)."]}}